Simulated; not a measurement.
{"film": "amorphous In–Zn oxide (In:Zn = 1:5)", "defect": "an added O₂ molecule", "series": "O₂ molecules in amorphous In–Zn oxide (In:Zn = 1:5), from site to site", "method": "Plane-wave PAW DFT in our DFT code, at the one k-point (¼, ¼, ¼) and at the film's own fixed lattice. r²SCAN found the structures, with the middle of a smooth cutoff at 330 eV in the searches and then at 540 eV. HSE06, DD-PBE0 and HISS are single points at those structures, at 510 eV. DD-PBE0 has 1/ε∞ = 0.253 of exact exchange, by the film's calculated ε∞, and HISS is a double range-separated hybrid. An even number of electrons was relaxed without spin, and then tested for a lower magnetic state in r²SCAN, but not in the hybrids. \"HSE06, relaxed\" is no single point, but has each structure converged again in HSE06. At each charge DFT relaxed starting structures about the site. Where a first round of those gave a form of the wanted sort, with an even number of electrons, a learned potential proposed more. The lowest form of that sort was taken, which needn't be the lowest in the cell. Where hops were searched, it then settled, step by step, into any lower minimum that it reaches with its charge kept, either over less than 0.2 eV or, if that minimum is no hop away, by a way no higher than its lowest hop. The film wasn't annealed about it. The two added O stay bonded: as a molecule at 0, a superoxide at −1 and a peroxide at −2. Unlike other even forms, the molecule was relaxed with spin, as a triplet, and has to keep at least 1.4 of its spin of 2 on its own atoms. Two separate added O may lie lower, and so may the charge −4, as two oxide ions. The first starts lay within about 3.5 Å of the chosen O, and were followed wherever they relaxed to. No dispersion correction was added, which would lower a molecule's energy in the film. Its turning and rattling are treated as harmonic vibrations, which is crude in a wide void. A formation energy has the Fermi level at the same method's conduction edge, counts O from ½O₂ at rest, and has Kumagai and Oba's correction for a charge's images. A level (q/q′) is the Fermi level at which those charges' lowest forms tie. Unless they say otherwise, levels are counted from the same method's conduction edge in the perfect cell, with its atoms at rest, so a positive one is in the band. The valence edge is that cell's highest filled level, and a level under it means that the holes would rather be in the band. Two charges' forms may lie at different places, and what is calculated from both then includes the energy of that move. The edges are from a 2×2×2 mesh through Γ. Electrons that spread over more than a quarter of the atoms are the band's, and give no value. Atoms' charges and spins, lengths and harmonic wavenumbers are r²SCAN's, the last with all but the defect's own atoms held. A free energy adds the ideal gases, those atoms' modes and an O₂'s spin states, less the chosen O's three modes for each O of the film that those atoms include or replace, and no other change in the film's vibrations or edges. To see whether the glass itself had relaxed, each of r²SCAN's forms was undone and relaxed, which can miss a gain. A form one hop away wasn't, and may include one. It's the end of a hop that was recorded, and others may end lower. In, Ga and Zn count as bonded to O, F or N within 2.65, 2.35 and 2.5 Å, and to Cl within 0.35 more. Two anions are bonded within 2.1 Å, or 2.3 with Cl. A metal's count of O leaves out an added O₂. Its bond to O is broken or made if it passes that length by 0.15 Å on both sides. Coordinates are in Å from the middle of the defect's anions, or from the O that has most of a lone hole, as are a form's distances to the chosen site and to other forms. The film's change leaves out any atom that is added or taken out, with its bonds.", "film's_making": "The film is modelled by 6 cubic, periodic and stoichiometric cells of 150 atoms, with no surface and no hydrogen of their own. A learned potential cooled each from a melt, at 30 K/ps from 1,900 to 700 K, at no pressure. Most compositions were cooled more slowly, but those like this one then tend to crystallise. 2 more of this film's cells were dropped for beginning to crystallise. r²SCAN relaxed the cells to zero pressure, though a cube keeps a shear stress of about 1 GPa, and aged them: it put a vacancy (neutral, and +2) or a proton at each O, or a hydride beside each metal atom, relaxed, undid that and relaxed again, and kept any form that was over 0.04 eV lower with no O–O or metal–metal bond. A wider search can still find lower ones. A sputtered or ALD film isn't made so, and its structure may differ.", "known_errors": "At 30 sites of ten such defects in three compositions, r²SCAN's search was repeated with up to twice the starts and other random shakes. Of their 55 forms, 51 kept their energy within 0.05 eV. The other four differed by 0.3 to 0.5 eV (20 to 35% of r²SCAN's mean gap), two each way, so a search can miss a lower form. In cells four times as large, relaxed again in r²SCAN at the lower cutoff and with no new search, 55 formation energies moved by 0.13 eV, and 39 levels by 0.12 (root mean squares; both about 9% of that gap). Those of charged added O, of two holes and of two trapped electrons moved by up to 0.5. At the same structures, 16 r²SCAN levels differed in VASP by 0.04 eV, and 47 formation energies by 0.08 (root mean squares; 3 and 6% of that gap). From each method's conduction edge, 27 two-electron levels of added O, and of N, F or Cl in an O's place, lay on average 0.60 eV higher in r²SCAN than in the RPA with G₀W₀'s edge, and 0.42 higher in HSE06 (20 and 14% of G₀W₀'s gap). DD-PBE0's and HISS's differed from the RPA's by 2 and 4% of it (root mean squares).", "lab_check": "No energy or level of this defect in an amorphous film was compared with a measurement, so those and their trends with composition are unchecked. We found no sound measured energy of a peroxide of In, Ga or Zn. In crystals, the enthalpies of making Li₂O₂, SrO₂ and BaO₂ from their metals' oxides and O₂ were compared with measured ones, at 298 K and with r²SCAN's harmonic modes. HSE06's were too high by 0.29 eV for each added O (a root mean square; 49% of their size), which misses our bar of 0.2 eV, DD-PBE0's by 49%, HISS's by 41% and r²SCAN's by 27%. HSE06's changes between metals were off by 17% of the measured changes, within our bar of 50%. HSE06's gap of amorphous InGaZnO₄ is 21% under measured ones, and DD-PBE0's and HISS's are 8 to 9% over.", "cell": {"atoms": "In12 Zn60 O78", "side_Å": 12.18, "film's_density_g/cm³": 5.92}, "site": "cell 5, site 116, an O that was chosen beside its cell's widest void", "cell's_gap_eV": {"r²SCAN": 1.04, "HSE06": 2.18, "DD-PBE0": 2.9, "HISS": 3.08, "HSE06, relaxed": 2.22}, "calculated_static_permittivity_in_the_correction": 12.1, "charges": [{"charge": "0", "starting_structures": "28, of which 12 shared their charge with a band, or had another spin on the molecule", "it_is": "a triplet O₂ molecule", "bonds": ["O–O at 1.237 Å"], "its_anions": [{"atom": "O", "its_metals_(and_how_many_O_each_has)": "Zn at 2.35 Å (4 O), Zn at 2.46 Å (4 O)", "Bader_charge_e": -0.24, "spin": 0.68}, {"atom": "O", "its_metals_(and_how_many_O_each_has)": "Zn at 2.43 Å (5 O)", "Bader_charge_e": -0.04, "spin": 0.93}], "from_the_chosen_site_Å": 3.0, "film's_change": {"furthest_move": "Zn by 1.33 Å", "move_over_0.5_Å": "1 Zn and 1 O", "bonds_broken": "1 Zn–O", "bonds_made": "2 Zn–O"}, "its_own_atoms'_wavenumbers_cm⁻¹": [1349, 318, 256, 210, 166, 116], "formation_energy_eV": {"r²SCAN": 1.36, "HSE06": 2.0, "DD-PBE0": 1.98, "HISS": 1.97, "HSE06, relaxed": 1.95}, "to_add_for_a_free_energy_eV": {"against": "0.2 bar of O₂", "100 °C": 0.67}}, {"charge": "−1", "starting_structures": "14, of which 3 shared their charge with a band, or had another spin on the molecule", "it_is": "a superoxide ion", "bonds": ["O–O at 1.344 Å"], "its_anions": [{"atom": "O", "its_metals_(and_how_many_O_each_has)": "Zn at 2.03 Å (4 O), Zn at 2.16 Å (4 O), Zn at 2.33 Å (4 O)", "Bader_charge_e": -0.46, "spin": 0.39}, {"atom": "O", "its_metals_(and_how_many_O_each_has)": "Zn at 2.08 Å (4 O), Zn at 2.37 Å (4 O)", "Bader_charge_e": -0.46, "spin": 0.37}], "from_the_chosen_site_Å": 2.56, "film's_change": {"furthest_move": "O by 0.30 Å"}, "atoms_within_3.5_Å_xyz": "O 0.60 -0.25 -0.18; O -0.60 0.25 0.18; Zn -0.27 2.25 -0.30; Zn 0.83 -2.14 0.54; Zn 1.43 0.59 1.83; Zn 1.03 -0.31 -2.29; O 1.74 1.92 0.42; O -1.03 -2.51 -0.03; O 0.16 1.71 -2.13; O 0.77 -1.19 2.48; O 1.70 -2.01 -1.37; Zn -2.95 0.42 -0.07; O -0.19 1.48 2.74; Zn -1.52 -1.98 -1.89; O -2.27 2.24 0.18; Zn -0.84 -0.36 3.15; O -2.67 -0.31 1.89; O -0.62 -0.85 -3.21; O -2.98 -0.67 -1.61", "its_own_atoms'_wavenumbers_cm⁻¹": [1061, 431, 325, 297, 199, 190], "highest_filled_Kohn–Sham_level,_where_it's_over_the_valence_edge_and_lies_at_the_defect,_from_the_conduction_edge_eV": {"r²SCAN": -0.41, "HSE06": -1.73, "DD-PBE0": -2.46, "HISS": -2.72, "HSE06, relaxed": -1.54}, "formation_energy_eV": {"r²SCAN": 0.92, "HSE06": 1.29, "DD-PBE0": 0.95, "HISS": 0.74, "HSE06, relaxed": 1.21}, "of_which_the_images'_correction_in_r²SCAN_eV": 0.13, "to_add_for_a_free_energy_eV": {"against": "0.2 bar of O₂", "100 °C": 0.72}}, {"charge": "−2", "starting_structures": "49", "it_is": "a peroxide ion", "bonds": ["O–O at 1.483 Å"], "its_anions": [{"atom": "O", "its_metals_(and_how_many_O_each_has)": "Zn at 1.91 Å (3 O), Zn at 1.93 Å (3 O)", "Bader_charge_e": -0.73}, {"atom": "O", "its_metals_(and_how_many_O_each_has)": "Zn at 2.02 Å (3 O), Zn at 2.18 Å (4 O), Zn at 2.37 Å (4 O)", "Bader_charge_e": -0.7}], "from_the_chosen_site_Å": 3.1, "film's_change": {"furthest_move": "O by 2.92 Å", "move_over_0.5_Å": "3 O and 2 Zn", "bonds_broken": "4 Zn–O", "bonds_made": "3 Zn–O"}, "its_own_atoms'_wavenumbers_cm⁻¹": [878, 602, 413, 286, 266, 204], "formation_energy_eV": {"r²SCAN": 0.66, "HSE06": 0.69, "DD-PBE0": 0.03, "HISS": -0.43, "HSE06, relaxed": 0.64}, "of_which_the_images'_correction_in_r²SCAN_eV": 0.44, "to_add_for_a_free_energy_eV": {"against": "0.2 bar of O₂", "100 °C": 0.76}}], "between_the_charges'_forms_in_r²SCAN_Å": {"0 and −1": 1.0, "0 and −2": 3.4, "−1 and −2": 2.7}, "levels_from_the_conduction_edge_eV": {"(0/−2)": {"r²SCAN": -0.35, "HSE06": -0.65, "DD-PBE0": -0.98, "HISS": -1.2, "HSE06, relaxed": -0.66}, "(0/−1)": {"r²SCAN": -0.44, "HSE06": -0.71, "DD-PBE0": -1.03, "HISS": -1.23, "HSE06, relaxed": -0.74}, "(−1/−2)": {"r²SCAN": -0.26, "HSE06": -0.6, "DD-PBE0": -0.92, "HISS": -1.16, "HSE06, relaxed": -0.57}}, "correlation_energy_U,_the_second_electron's_level_less_the_first's_eV": {"r²SCAN": 0.18, "HSE06": 0.11, "DD-PBE0": 0.11, "HISS": 0.07, "HSE06, relaxed": 0.17}, "stablest_of_these_charges_at_the_conduction_edge,_before_any_hop": {"r²SCAN": "−2", "HSE06": "−2", "DD-PBE0": "−2", "HISS": "−2", "HSE06, relaxed": "−2"}, "those_methods_agree_on_it": true, "note_on_the_runs": "A run of rough relaxations has up to four, with the time of all and the steps of the longest.", "run_times": ["rough r²SCAN relaxations of a search, in our DFT code, 8 runs (150 to 152 atoms): 45 to 1,065 s each on 8 vCPUs (AMD EPYC, Intel Xeon).", "rough r²SCAN relaxations of a search, in our DFT code, 31 runs (150 to 152 atoms): 64 to 754 s each on 4 vCPUs (AMD EPYC, Intel Xeon).", "relaxations with a learned potential, and not DFT, 2 runs (152 atoms): 6 to 7 s each on one shared H100.", "r²SCAN relaxation and single point, in our DFT code (152 atoms): 368 s on 16 vCPUs (AMD EPYC).", "single points in HSE06, DD-PBE0, HISS, with the search for lower states, in our DFT code, 3 runs (152 atoms): 34 to 204 s each on one H100.", "HSE06 relaxation and single point, in our DFT code, 3 runs (152 atoms): 22 to 98 s each on one H100.", "r²SCAN force constants by finite differences, in our DFT code, 4 runs (150 to 152 atoms): 179 to 940 s each on 8 vCPUs (AMD EPYC).", "r²SCAN relaxation and single point, in our DFT code, 3 runs (150 to 152 atoms): 143 to 277 s each on 8 vCPUs (AMD EPYC).", "the molecule O₂ in each method, in our DFT code (2 atoms): 44 s on one H200.", "single points in HSE06, DD-PBE0, HISS, with the search for lower states, in our DFT code (150 atoms): 31 s on one H200.", "HSE06 relaxation and single point, in our DFT code (150 atoms): 16 s on one H200.", "single points in r²SCAN, HSE06, DD-PBE0, HISS, with the search for lower states, in our DFT code (150 atoms): 86 s on one H200.", "single points in HSE06, with the search for lower states, in our DFT code (150 atoms): 28 s on one H200."]}